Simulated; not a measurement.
{"formula": "WO3", "space_group": "P-1", "property": "point defect", "of": {"defect": "F on O's site", "site": ["O", "2i", 0.2835, 0.2585, 0.731]}, "method": {"name": "DD-RSH-CAM supercell at one k-point, with the atoms held where r²SCAN left them after a search in PBEsol, and corrected for its size", "program": "VASP 6.6.1, with our DFT code for the band gap and the permittivities, and pydefect 0.10.1 for the correction", "known_error": "Seventeen donors' levels were 0.19 eV from measured ones on average, but the six deeper than 0.1 eV were 0.4 off and the worst 1.7."}, "notes": ["The remaining notes are on the crystal's structure and ground state.", "The gap in r²SCAN is typically 20 to 30% too narrow, by our tests."], "caution": "Some of these results are doubtful; see the notes after them.", "structure": {"cell": {"a": 7.361, "b": 7.525, "c": 7.734, "alpha": 89.02, "beta": 89.31, "gamma": 89.33}, "sites": [["W", "2i", 0.2429, 0.022, 0.284], ["W", "2i", 0.2488, 0.5244, 0.2167], ["W", "2i", 0.2514, 0.5292, 0.7192], ["W", "2i", 0.257, 0.0267, 0.7815], ["O", "2i", -0.0001, 0.9667, 0.2828], ["O", "2i", 0.0019, 0.4663, 0.7805], ["O", "2i", 0.2178, 0.5351, 0.4947], ["O", "2i", 0.2154, 0.0342, 1.0052], ["O", "2i", 0.2169, 0.2586, 0.276], ["O", "2i", 0.214, 0.7588, 0.7693], ["O", "2i", 0.2855, 0.7589, 0.2246], ["O", "2i", 0.2835, 0.2585, 0.731], ["O", "2i", 0.2823, 0.488, 0.9947], ["O", "2i", 0.2843, 0.9871, 0.5054], ["O", "2i", 0.4979, 0.4655, 0.282], ["O", "2i", 0.4996, 0.0331, 0.2153]], "relaxed_in": "r²SCAN", "starting_structure": "a measured one from the Crystallography Open Database"}, "values": {"stable_charges": null, "transition_levels": null}, "ground_state": {"method": "r²SCAN", "program": "our DFT code", "energy_above_hull_meV_per_atom": 0, "magnetic_order": "none"}, "notes_on_the_results": {"notes": ["Charges from +1 to −1 were calculated, in a supercell of 64 atoms whose images lie 10.5 Å apart. There, at one mean-value k-point, away from Γ, VASP relaxed ten defect structures with PBEsol, and then, with r²SCAN, the best at each charge that the defect held. A relaxation stops, often at its first step in the second functional, once it is predicted to gain under 4 meV more in the first or 8 meV in the second, and that gain is counted. One that runs out of steps may have up to 50 meV left. The size correction (after Kumagai and Oba) uses a static permittivity of 11 to 79 by axis. Of three sites it is on the one that is lowest at a charge of +1, by 0.04 and 0.18 eV in PBEsol. Its other charges were started only there, and on another site its levels may differ. Of the twelve sites that O has, only three were calculated.", "VASP then ran DD-RSH-CAM on two of the defect's structures and on the perfect cell, with the atoms held. Those are the states that were stable in r²SCAN or might become so, and the hybrid hasn't tested any other charge. The valence-band top is the perfect cell's highest level, moved by r²SCAN's step from its k-point to the true top, and the gap of 3.8 eV is DD-RSH-CAM's by our DFT code. These values leave out spin–orbit coupling, which narrows the ground state's gap by 0.05 eV. DD-RSH-CAM's share of exact exchange falls from 100% at short range to 19% at long range, which is the inverse of the crystal's electronic permittivity, and is half way between at 0.4 Å. Where a band edge is made of d levels whose shell isn't full, DD-RSH-CAM's gap can be far too wide: by 1 to 3 eV in the monoxides from MnO to NiO (Liu et al., 2020, J. Phys.: Condens. Matter 32, 015502). In our tests it is 0.7 eV too wide in TiO₂, whose shell is empty, and in LiCoO₂, whose cobalt has no moment, it is 6.5 eV where HSE06 gives 4.2.", "Its levels in DD-RSH-CAM aren't settled, since at a charge of 0 a carrier has a wide orbital, which in so small a cell gains up to 0.4 eV too much by exchange with itself.", "Counting from the valence-band top, the study from r²SCAN's energies, in HSE06's gap of 3.0 eV, has (+1/0) shallow, under 0.01 eV from the conduction-band bottom by a hydrogen-like model.", "These further numbers aren't settled. By DD-RSH-CAM's own states, at +1 and 0, (+1/0) lies 0.45 eV below the conduction-band bottom. The energy of so spread an electron depends on the cell. At its one k-point, the perfect crystal's lowest empty level lies 0.20 eV above the conduction-band bottom, and the electron gains up to 0.36 eV by exchange with itself."]}, "run_times": {"this_property": ["Our DFT code, r²SCAN DFPT permittivity and Born charges with their ground state (32 atoms, 36 k-points, further k-points of its own for the field's response): 7.0 min on 16 vCPUs (Intel Xeon).", "Our DFT code, RPA@r²SCAN dielectric matrix at one q-point with its ground state (32 atoms, 2 k-points, 1,787 empty bands, 150 eV screening cutoff): 60 s on 16 vCPUs (AMD EPYC).", "Our DFT code, DD-RSH-CAM single point (32 atoms, 3×3×3 k-mesh): 2.0 min on 32 vCPUs (AMD EPYC).", "Our DFT code, r²SCAN single point (32 atoms, 3×3×3 k-mesh): 17 s on 4 vCPUs (Intel Xeon 6975P-C).", "Our DFT code, HSE06 single point (32 atoms, 3×3×3 k-mesh): 2.1 min on 32 vCPUs (AMD EPYC).", "Our DFT code, r²SCAN single point with band energies (32 atoms, 48 k-points, bands at 4 k-points): 31 s on 16 vCPUs (Intel Xeon).", "Our DFT code, r²SCAN DFPT Γ-point phonons, permittivity and Born charges with their ground state (32 atoms, 36 k-points, further k-points of its own for the field's response): 4.0 min on 16 vCPUs (AMD EPYC).", "pydefect, finite-size charge corrections, 12 runs: 2 to 3 s each on 4 vCPUs, summing to 26 s.", "Its runs, timed or not, include those on the perfect crystal, and the semilocal search for the defect's structures."]}}